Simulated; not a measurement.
{"formula": "Zr6Ru7Al16", "space_group": "Fm-3m", "property": "phonon spectrum", "method": {"name": "harmonic phonons by finite displacements in r²SCAN", "program": "Our DFT code for the forces and phonopy 4.13 for the interpolation, with our own scripts for the force constants and sums", "known_error": "In our tests of r²SCAN, 11 of 136 crystals with a measured structure had an imaginary mode, and in 7 crystals whose lowest mode was at 20i to 73i cm⁻¹, VASP's lay within 9 cm⁻¹ of it."}, "notes": ["The force constants are from frozen waves at 4 distinct wavevectors, on a superlattice that is at least 17 Å across.", "The k-mesh stands for a supercell 43 Å across, and not the 48 or more that we aim at in a metal, to keep within our limits on one calculation's memory and time.", "Its magnetic state has less symmetry than its space group, as has any distortion that comes with it, which can split modes, and where it makes two kinds of one named point, the softer is listed.", "The electrons are smeared by 0.15 eV, which weakens any anomaly that comes from the Fermi surface.", "The zone's boundary is listed only where a wave doubles the cell.", "The k-points can move a metal's low modes far: in our tests a denser mesh raised one by half in one metal, and made a large imaginary one real in another.", "The spectrum is that of this magnetic state, and weak moments that the real metal lacks could hide an instability.", "The dispersion's lines are in the reciprocal axes of the conventional cell, and run from Γ up to the wave that doubles the primitive cell. A point with * is interpolated, which is least sure for the lowest branches, and can make a real mode imaginary. The moments make some equivalent directions unlike. Each line is only one of those, and its indices don't say which.", "A negative frequency is an imaginary one."], "caution": "Some of these results are doubtful; see the notes after them.", "values": {"has_imaginary_modes": true, "most_imaginary_frequency_cm-1": -40, "most_imaginary_at": "X", "highest_frequency_cm-1": 394, "optical_frequencies_at_gamma_cm-1": [62, 69, 69, 70, 71, 71, 72, 84, 108, 108, 108, 117, 119, 119, 124, 124, 124, 126, 140, 143, 143, 148, 148, 148, 157, 158, 161, 163, 163, 189, 189, 189, 202, 202, 203, 213, 238, 248, 248, 249, 250, 253, 255, 255, 256, 258, 258, 259, 265, 277, 280, 280, 283, 283, 283, 283, 288, 288, 288, 290, 300, 301, 301, 302, 303, 303, 305, 352, 353, 356, 356, 364, 364, 366, 366, 368, 370, 374, 383, 383, 386, 387, 387, 388], "frequencies_at_zone_boundary_cm-1": {"X": [-40, 42, 52, 61, 82, 95, 96, 96, 98, 99, 105, 106, 107, 108, 113, 115, 117, 117, 123, 131, 132, 133, 136, 138, 138, 138, 139, 141, 156, 158, 162, 174, 175, 177, 179, 186, 190, 190, 209, 237, 243, 247, 248, 255, 256, 256, 257, 258, 258, 265, 266, 268, 272, 274, 274, 275, 275, 276, 277, 279, 292, 294, 295, 298, 299, 300, 300, 309, 311, 324, 336, 352, 354, 357, 357, 360, 360, 372, 375, 379, 380, 381, 387, 389, 389, 392, 392], "L": [49, 52, 54, 56, 63, 66, 73, 74, 99, 102, 103, 106, 113, 117, 119, 121, 122, 122, 123, 128, 133, 135, 136, 138, 139, 143, 146, 154, 156, 157, 162, 171, 172, 177, 178, 195, 195, 196, 198, 240, 248, 251, 252, 254, 255, 256, 257, 257, 260, 262, 263, 263, 269, 270, 272, 273, 274, 283, 286, 291, 294, 294, 294, 295, 297, 299, 300, 301, 307, 331, 336, 353, 355, 356, 359, 360, 363, 373, 373, 376, 377, 387, 387, 388, 388, 390, 390]}, "dispersion_cm-1": {"(ζ, 0, 0)": {"ζ = 0": [0, 0, 0, 62, 69, 69, 70, 71, 71, 72, 84, 108, 108, 108, 117, 119, 119, 124, 124, 124, 126, 140, 143, 143, 148, 148, 148, 157, 158, 161, 163, 163, 189, 189, 189, 202, 202, 203, 213, 238, 248, 248, 249, 250, 253, 255, 255, 256, 258, 258, 259, 265, 277, 280, 280, 283, 283, 283, 283, 288, 288, 288, 290, 300, 301, 301, 302, 303, 303, 305, 352, 353, 356, 356, 364, 364, 366, 366, 368, 370, 374, 383, 383, 386, 387, 387, 388], "ζ = 1/2*": [26, 48, 52, 55, 61, 66, 77, 82, 83, 92, 93, 106, 107, 110, 120, 120, 122, 124, 124, 129, 130, 132, 132, 133, 144, 144, 147, 152, 157, 159, 162, 172, 181, 182, 183, 195, 197, 197, 214, 233, 248, 249, 251, 254, 255, 255, 255, 257, 258, 259, 262, 263, 272, 276, 277, 277, 280, 281, 283, 288, 289, 290, 292, 298, 299, 301, 302, 302, 306, 318, 345, 354, 354, 356, 361, 361, 363, 369, 372, 376, 376, 383, 386, 387, 389, 389, 390], "ζ = 1": [-40, 42, 52, 61, 82, 95, 96, 96, 98, 99, 105, 106, 107, 108, 113, 115, 117, 117, 123, 131, 132, 133, 136, 138, 138, 138, 139, 141, 156, 158, 162, 174, 175, 177, 179, 186, 190, 190, 209, 237, 243, 247, 248, 255, 256, 256, 257, 258, 258, 265, 266, 268, 272, 274, 274, 275, 275, 276, 277, 279, 292, 294, 295, 298, 299, 300, 300, 309, 311, 324, 336, 352, 354, 357, 357, 360, 360, 372, 375, 379, 380, 381, 387, 389, 389, 392, 392]}, "(ζ, ζ, 0)": {"ζ = 0": [0, 0, 0, 62, 69, 69, 70, 71, 71, 72, 84, 108, 108, 108, 117, 119, 119, 124, 124, 124, 126, 140, 143, 143, 148, 148, 148, 157, 158, 161, 163, 163, 189, 189, 189, 202, 202, 203, 213, 238, 248, 248, 249, 250, 253, 255, 255, 256, 258, 258, 259, 265, 277, 280, 280, 283, 283, 283, 283, 288, 288, 288, 290, 300, 301, 301, 302, 303, 303, 305, 352, 353, 356, 356, 364, 364, 366, 366, 368, 370, 374, 383, 383, 386, 387, 387, 388], "ζ = 1/2*": [41, 47, 53, 54, 61, 68, 78, 87, 99, 99, 103, 105, 108, 112, 113, 115, 122, 123, 126, 129, 132, 134, 136, 136, 137, 140, 142, 151, 158, 159, 167, 174, 176, 176, 178, 192, 194, 194, 205, 237, 246, 250, 251, 253, 256, 256, 257, 258, 260, 261, 261, 262, 272, 272, 274, 274, 278, 278, 284, 285, 293, 293, 294, 296, 298, 301, 301, 303, 307, 325, 339, 354, 355, 357, 359, 359, 361, 372, 374, 377, 377, 385, 386, 388, 389, 390, 391], "ζ = 1": [30, 32, 66, 66, 74, 94, 94, 97, 98, 98, 102, 106, 106, 107, 107, 116, 116, 119, 122, 131, 131, 132, 133, 138, 139, 140, 140, 145, 158, 158, 162, 174, 174, 177, 182, 184, 188, 188, 210, 236, 242, 248, 252, 256, 256, 257, 258, 258, 260, 263, 263, 268, 270, 272, 272, 273, 273, 276, 276, 282, 296, 296, 297, 300, 300, 300, 300, 307, 311, 325, 336, 349, 356, 356, 357, 360, 360, 375, 375, 377, 378, 384, 386, 386, 391, 391, 394]}, "(ζ, ζ, ζ)": {"ζ = 0": [0, 0, 0, 62, 69, 69, 70, 71, 71, 72, 84, 108, 108, 108, 117, 119, 119, 124, 124, 124, 126, 140, 143, 143, 148, 148, 148, 157, 158, 161, 163, 163, 189, 189, 189, 202, 202, 203, 213, 238, 248, 248, 249, 250, 253, 255, 255, 256, 258, 258, 259, 265, 277, 280, 280, 283, 283, 283, 283, 288, 288, 288, 290, 300, 301, 301, 302, 303, 303, 305, 352, 353, 356, 356, 364, 364, 366, 366, 368, 370, 374, 383, 383, 386, 387, 387, 388], "ζ = 1/4*": [37, 39, 51, 58, 59, 67, 69, 75, 80, 92, 96, 107, 108, 109, 118, 120, 121, 122, 126, 127, 130, 134, 134, 140, 142, 143, 147, 157, 158, 159, 167, 168, 182, 183, 183, 196, 199, 199, 213, 234, 248, 250, 253, 253, 254, 255, 257, 257, 258, 258, 262, 262, 272, 275, 276, 277, 278, 285, 286, 289, 290, 292, 292, 296, 298, 299, 301, 302, 305, 318, 346, 353, 355, 357, 360, 362, 365, 370, 372, 373, 375, 385, 385, 387, 388, 388, 390], "ζ = 1/2": [49, 52, 54, 56, 63, 66, 73, 74, 99, 102, 103, 106, 113, 117, 119, 121, 122, 122, 123, 128, 133, 135, 136, 138, 139, 143, 146, 154, 156, 157, 162, 171, 172, 177, 178, 195, 195, 196, 198, 240, 248, 251, 252, 254, 255, 256, 257, 257, 260, 262, 263, 263, 269, 270, 272, 273, 274, 283, 286, 291, 294, 294, 294, 295, 297, 299, 300, 301, 307, 331, 336, 353, 355, 356, 359, 360, 363, 373, 373, 376, 377, 387, 387, 388, 388, 390, 390]}}, "density_of_states": {"bin_width_cm-1": 20, "percent_of_modes": [0, 1, 3, 3, 4, 7, 10, 6, 5, 5, 1, 1, 11, 10, 9, 4, 2, 6, 6, 7], "percent_imaginary": 0.2}, "mean_frequency_cm-1": null, "zero_point_energy_meV_per_atom": null, "vibrational_entropy_J_per_K_mol_atoms": null, "isochoric_heat_capacity_J_per_K_mol_atoms": null}, "structure": {"cell": {"a": 12.293}, "sites": [["Zr", "24e", 0.2943, 0, 0], ["Ru", "4a", 0, 0, 0], ["Ru", "24d", 0, 0.25, 0.25], ["Al", "32f", 0.1194, 0.1194, 0.1194], ["Al", "32f", 0.3353, 0.3353, 0.3353]], "relaxed_in": "r²SCAN", "starting_structure": "a calculated one from the Materials Project"}, "ground_state": {"method": "r²SCAN", "program": "our DFT code", "energy_above_hull_meV_per_atom": 23, "magnetic_order": "antiferromagnetic"}, "notes_on_the_results": {"notes": ["The imaginary modes weren't calculated again with more k-points, although too few can make one where the bands are steep.", "There are imaginary modes at 1 of the 4 wavevectors that were calculated. The lowest calculated mode is 40i cm⁻¹ at X. It has 51% of its kinetic energy on Zr, 37% on Ru and 13% on Al, and moves the atoms mostly across the wavevector. Zr moves furthest. So in r²SCAN the crystal would distort at 0 K, but that functional can invent such a mode in a magnetic metal. In our test it gave a stable ferromagnet (hcp Co) a mode of about 250i cm⁻¹ in two codes, where PBEsol has a real one at 266 cm⁻¹.", "The sums over the modes don't count as values, since they need every mode to be real. With every imaginary mode, which is 0.2% of all, taken as a real one of the same size, the sums over the zone give a mean frequency of 227 cm⁻¹, a zero-point energy of 42.3 meV per atom, and at 298 K an entropy of 27.4 and a heat capacity of 22.2 J/(K·mol of atoms). The lowest gap in the spectrum runs from 215 to 232 cm⁻¹.", "The forces are those of its calculated antiferromagnetic order at 0 K.", "The remaining notes are on the crystal's structure and ground state.", "Only some starts reach its moments, and DFT often gives such a metal moments that the real one lacks, so this one's may not be real.", "In its magnetic order, a distortion strains the crystal by up to 0.4% and shifts atoms by up to 0.03 Å, which is averaged out in the structure that is given."]}, "run_times": {"this_property": ["Our DFT code, r²SCAN single point, 29 runs (58 atoms, 64 k-points, spin-polarised): 78 s to 7.3 min each on 16 vCPUs (AMD EPYC), summing to 2.2 h.", "Our DFT code, r²SCAN single point, 39 runs (116 atoms, 32 k-points, spin-polarised): 4.1 to 12 min each on 32 vCPUs, summing to 3.9 h.", "phonopy, phonon spectrum and thermal properties from given force constants (29 atoms): 3 s on 4 vCPUs (AMD EPYC).", "phonopy, phonon density of states from given force constants (29 atoms): 2 s on 4 vCPUs (AMD EPYC).", "phonopy, phonon dispersion from given force constants (29 atoms): 2 s on 4 vCPUs (AMD EPYC).", "Together these used 161 vCPU-hours."]}}